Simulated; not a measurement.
{"formula": "MgBe2As2", "space_group": "P-3m1", "property": "band gap under pressure", "method": {"name": "r²SCAN, from cells of slightly less and more volume with the shape and atoms relaxed, at 0 K", "program": "dft", "known_error": "In our tests of r²SCAN on nine mostly stiff crystals without moments, the gap's dE/d ln V was on average 1.0 eV from the measured one and its dE/dP 7 meV per GPa, though a soft crystal's error per GPa can be many times that."}, "structure": {"cell": {"a": 3.779, "c": 6.416}, "sites": [["Mg", "1a", 0, 0, 0], ["Be", "2d", "1/3", "2/3", 0.375], ["As", "2d", "1/3", "2/3", 0.7362]], "relaxed_in": "r²SCAN", "starting_structure": "a calculated one from the Materials Project"}, "values": {"gap_slope_with_pressure_meV_per_GPa": -13.3, "gap_slope_with_log_volume_eV": 1.08, "least_direct_gap_slope_with_log_volume_eV": -3.16, "hydrostatic_bulk_modulus_GPa": 81.8}, "ground_state": {"method": "r²SCAN", "program": "dft", "energy_above_hull_meV_per_atom": 0, "band_gap_eV": 0.86, "magnetic_order": "none"}, "notes_on_the_results": {"notes": ["With 2% less and more volume (steps of 0.02 in ln V), and the shape and atoms relaxed, the pressure changes by +1.70 and −1.57 GPa, which is a bulk modulus of 81.8 GPa. Each 1% of volume changes a by 0.32% and c by 0.36%.", "The r²SCAN gap changes by −23 meV when squeezed and by +21 meV when stretched, so dE/d ln V is 1.08 eV and dE/dP is −13.3 meV per GPa.", "The least direct gap changes by +63 meV when squeezed and by −63 meV when stretched, so its dE/d ln V is −3.16 eV and its dE/dP is 38.7 meV per GPa.", "The remaining notes are on the crystal's structure and ground state.", "At its size, the gap in r²SCAN is typically 20 to 40% too narrow, by our tests, and can be under half the real one."]}, "run_times": {"this_property": ["r²SCAN relaxation in a fixed cell, 5 runs (5 atoms, 576 k-points): from 8 s (2 steps) to 9 s (3 steps) on 4 vCPUs (AMD EPYC), summing to 42 s.", "r²SCAN single point with band energies, 3 runs (5 atoms, 320 k-points, bands at 39 k-points): 8 s each on 4 vCPUs (AMD EPYC), summing to 24 s.", "Together these used 4.4 vCPU-minutes."]}}